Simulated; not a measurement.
{"formula": "RbTl2ZnBr5", "space_group": "I4/mcm", "property": "refractive index and optical absorption", "method": {"name": "r²SCAN+rVV10 by independent particles, moved to HSE06's gap, without excitons, local fields, phonons or spin–orbit coupling", "program": "dft", "known_error": "In our tests on 54 crystals with direct gaps over 1.2 eV, it missed the refractive index measured below the gap by 3% on average, while Abbe numbers were about a quarter too high, and absorption near the edge was often only half the measured."}, "notes": ["If p, d or f levels of Tl form a band edge, spin–orbit coupling mixes them, which can brighten a weak or forbidden transition, though not one that parity forbids, and can shrink the spread between polarisations.", "The onsets share the error of HSE06's gap. In our tests on ten halides of Tl or Pb, HSE06 without spin–orbit coupling missed the measured gap by 0.3 eV on average, either way.", "In our tests on five halides of Tl or Pb, HSE06's gap with the coupling was 0.4 to 1.0 eV narrower than the measured one.", "Coordinates of k are in the reciprocal axes of the conventional cell.", "The remaining notes are on the crystal's structure and ground state.", "Without spin–orbit coupling, the gap in r²SCAN+rVV10 of a halide of Tl or Pb is typically about 10% too narrow.", "With spin–orbit coupling a gap in r²SCAN+rVV10 is usually too narrow, so it needn't be nearer the real one than the gap without."], "caution": "Some of these results are doubtful; see the notes after them.", "structure": {"cell": {"a": 8.674, "c": 15.08}, "sites": [["Rb", "4a", 0, 0, 0.25], ["Tl", "8h", 0.1533, 0.6533, 0], ["Zn", "4b", 0, 0.5, 0.25], ["Br", "4c", 0, 0, 0], ["Br", "16l", 0.1543, 0.6543, 0.3482]], "relaxed_in": "r²SCAN+rVV10", "starting_structure": "a calculated one from the Alexandria database"}, "values": {"refractive_index_at_long_wavelengths": 2.04, "electronic_permittivity": 4.17, "refractive_index_at_589_nm": 2.12, "refractive_index_at_589_nm_by_polarisation": {"across c": 2.13, "along c": 2.09}, "birefringence_at_long_wavelengths": 0.033, "birefringence_at_589_nm": 0.043, "abbe_number": 18, "onset_of_direct_absorption_at_1_per_μm_eV": 3.98, "onset_above_band_gap_eV": 0.17, "onset_of_direct_absorption_at_10_per_μm_eV": 4.31, "direct_absorption_at_589_nm_per_μm": 0, "efficiency_of_an_ideal_solar_cell_0.5_μm_thick_by_direct_absorption_percent": 0.1}, "ground_state": {"method": "r²SCAN+rVV10", "program": "dft", "energy_above_hull_meV_per_atom": 0, "magnetic_order": "none"}, "notes_on_the_results": {"notes": ["Every transition is moved up by 0.47 eV, which makes the least direct gap 3.81 eV, as in HSE06. That is also its band gap.", "The transition across r²SCAN+rVV10's least direct gap, at the zone-boundary point k = (0, 0, 1), is weak: its Kane energy 2|p|²/m is 0.53 eV, as a mean over polarisations (0.80 across c and 0.00 along c). That is summed over the 2 transitions within about 0.03 eV of the lowest. The first transition at that point whose mean Kane energy is 1 eV or more lies 0.43 eV higher.", "Some polarisation reaches 1 per μm at 3.91 eV, and at 4.22 eV all of them do, a spread of 0.31 eV. By axis, it is first reached at 3.91 eV across c and 4.22 eV along c.", "Up to 11 eV, the mean ε₂, smoothed by 0.1 eV, has peaks of 6.3 at 5.3 eV, 4.0 at 8.4 eV and 3.9 at 9.4 eV.", "Spin–orbit coupling, which is left out, narrows the least direct gap by 0.32 eV, and may move the onsets by as much."]}, "run_times": {"this_property": ["HSE06 single point with band energies (18 atoms, 16 k-points, bands at 2 k-points): 37 s on 16 vCPUs (Intel Xeon).", "r²SCAN+rVV10 single point with independent-particle optics (18 atoms, 32 k-points, 181 bands, k·p interpolation between the k-points): 2.6 min on 4 vCPUs (Intel Xeon).", "r²SCAN+rVV10 single point with independent-particle optics (18 atoms, 32 k-points, 1 k-point for the optics, 41 empty bands): 53 s on 4 vCPUs (Intel Xeon).", "Together these used 24 vCPU-minutes."]}}